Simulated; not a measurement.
{"formula": "Ta2WMo8", "space_group": "C2/m", "property": "electric field gradients and quadrupole couplings", "method": {"name": "r²SCAN", "program": "dft", "known_error": "In our tests on 74 crystals, 83 quadrupole couplings of various elements lay typically 10% from the measured ones, and within 25% four times in five, though small ones can be far off."}, "notes": ["The gradients are for atoms at rest. Vzz is the tensor's principal value of largest size. A coupling is the size of eQVzz/h, for the isotope's tabulated quadrupole moment Q (Stone, IAEA, INDC(NDS)-0833, 2021). A site's number counts its element's sites in the structure's order.", "Spin–orbit coupling is left out, which can move the gradients at and beside Ta and W. In our tests it moved some heavy elements' by next to nothing, and Bi's in Bi₂Se₃ by over half.", "We haven't compared a gradient at W with measurement, so the known error doesn't cover it."], "caution": "Some of these results are doubtful; see the notes after them.", "structure": {"cell": {"a": 16.206, "b": 3.173, "c": 7.115, "beta": 105.45}, "sites": [["Ta", "4i", 0.2744, 0, 0.3595], ["W", "2a", 0, 0, 0], ["Mo", "4i", 0.0889, 0, 0.4512], ["Mo", "4i", 0.18, 0, 0.9119], ["Mo", "4i", 0.3652, 0, 0.8218], ["Mo", "4i", 0.4555, 0, 0.2735]], "relaxed_in": "r²SCAN", "starting_structure": "a calculated one from the Alexandria database"}, "values": {"sites": {"Ta": {"Vzz_1e21_V_per_m2": -4.49, "asymmetry": 0.52, "isotope": "181Ta", "quadrupole_coupling_size_MHz": 344, "highest_NQR_line_MHz": 71.7}, "W": {"Vzz_1e21_V_per_m2": 1.53, "asymmetry": 0.46}, "Mo1": {"Vzz_1e21_V_per_m2": -1.03, "asymmetry": 0.7, "Vzz_axis": "at 51° to its shortest bond (to Mo)", "isotope": "95Mo", "quadrupole_coupling_size_MHz": 0.546, "highest_NQR_line_MHz": 0.152}, "Mo2": {"Vzz_1e21_V_per_m2": -1.18, "asymmetry": 0.06, "Vzz_axis": "at 51° to its shortest bond (to Mo)", "isotope": "95Mo", "quadrupole_coupling_size_MHz": 0.625, "highest_NQR_line_MHz": 0.187}, "Mo3": {"Vzz_1e21_V_per_m2": -1.12, "asymmetry": 0.84, "Vzz_axis": "at 73° to its shortest bond (to Mo)", "isotope": "95Mo", "quadrupole_coupling_size_MHz": 0.594, "highest_NQR_line_MHz": 0.161}, "Mo4": {"Vzz_1e21_V_per_m2": -1.43, "asymmetry": 0.21, "Vzz_axis": "at 70° to its shortest bond (to Mo)", "isotope": "95Mo", "quadrupole_coupling_size_MHz": 0.762, "highest_NQR_line_MHz": 0.227}}}, "ground_state": {"method": "r²SCAN", "program": "dft", "energy_above_hull_meV_per_atom": 24, "magnetic_order": "none"}, "notes_on_the_results": {"notes": ["By Löwdin's projections, Mo2's d orbitals hold 5.27 electrons, and dxy + dx²−y² − (dxz + dyz)/2 − dz² is −0.02, with z along the axis of Vzz; Mo3's d orbitals hold 5.29 electrons, and dxy + dx²−y² − (dxz + dyz)/2 − dz² is −0.05, with z along the axis of Vzz; Mo4's d orbitals hold 5.24 electrons, and dxy + dx²−y² − (dxz + dyz)/2 − dz² is −0.01, with z along the axis of Vzz. These counts move charge from anions to cations, so they compare only between sites with like neighbours, and to about 0.03 electron. A positive imbalance makes Vzz more positive, but uneven p orbitals, which aren't counted, often outweigh it.", "At Ta and W, a coarser mesh of k-points may change the gradient by up to a quarter, or by 0.04 × 10²¹ V/m² where it is small.", "Where the asymmetry is near 1, Vzz's sign and axis say little."]}, "run_times": {"this_property": ["r²SCAN single point with electric field gradients, 2 runs (11 atoms): 11 s (560 k-points) and 20 s (1,323 k-points) on 16 vCPUs (AMD EPYC).", "r²SCAN single point (11 atoms, 560 k-points): 19 s on 16 vCPUs (AMD EPYC).", "Together these used 13 vCPU-minutes."]}}